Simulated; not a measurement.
{"formula": "AgBi2ScS5", "space_group": "Cmc2_1", "property": "electric field gradients and quadrupole couplings", "method": {"name": "r²SCAN", "program": "dft", "known_error": "In our tests on 74 crystals, 83 quadrupole couplings of various elements lay typically 10% from the measured ones, and within 25% four times in five, though small ones can be far off."}, "notes": ["The gradients are for atoms at rest. Vzz is the tensor's principal value of largest size. A coupling is the size of eQVzz/h, for the isotope's tabulated quadrupole moment Q (Stone, IAEA, INDC(NDS)-0833, 2021, and for Bi arXiv:2503.19488). A site's number counts its element's sites in the structure's order. The gradients are calculated with harder PAW data than usual, which can change the gradients at elements other than Bi by about a tenth.", "Spin–orbit coupling is left out, which can move the gradients at and beside Bi. In our tests it moved some heavy elements' by next to nothing, and Bi's in Bi₂Se₃ by over half.", "The remaining notes are on the crystal's structure and ground state.", "r²SCAN puts Cu's and Ag's filled d levels too high, so such a compound's gap is typically 0.6 to 1.1 eV too narrow, and can close.", "With spin–orbit coupling a gap in r²SCAN is usually too narrow, so it needn't be nearer the real one than the gap without."], "caution": "Some of these results are doubtful; see the notes after them.", "values": {"sites": {"Ag": {"Vzz_1e21_V_per_m2": -7.82, "asymmetry": 0.38}, "Bi1": {"Vzz_1e21_V_per_m2": -18.6, "asymmetry": 0.75, "Vzz_axis": "at 23° to its shortest bond (to S)", "isotope": "209Bi", "quadrupole_coupling_size_MHz": 190, "highest_NQR_line_MHz": 30.1}, "Bi2": {"Vzz_1e21_V_per_m2": 20.0, "asymmetry": 0.93, "Vzz_axis": "at 79° to its shortest bond (to S)", "isotope": "209Bi", "quadrupole_coupling_size_MHz": 204, "highest_NQR_line_MHz": 31.5}, "Sc": {"Vzz_1e21_V_per_m2": -1.31, "asymmetry": 0.9, "isotope": "45Sc", "quadrupole_coupling_size_MHz": 6.96, "highest_NQR_line_MHz": 1.36}, "S1": {"Vzz_1e21_V_per_m2": -6.62, "asymmetry": 0.25, "isotope": "33S", "quadrupole_coupling_size_MHz": 11.1, "highest_NQR_line_MHz": 5.62}, "S2": {"Vzz_1e21_V_per_m2": -11.0, "asymmetry": 0.33, "isotope": "33S", "quadrupole_coupling_size_MHz": 18.5, "highest_NQR_line_MHz": 9.43}, "S3": {"Vzz_1e21_V_per_m2": 6.34, "asymmetry": 0.11, "isotope": "33S", "quadrupole_coupling_size_MHz": 10.6, "highest_NQR_line_MHz": 5.33}, "S4": {"Vzz_1e21_V_per_m2": 6.05, "asymmetry": 0.64, "isotope": "33S", "quadrupole_coupling_size_MHz": 10.1, "highest_NQR_line_MHz": 5.41}, "S5": {"Vzz_1e21_V_per_m2": 9.44, "asymmetry": 0.62, "isotope": "33S", "quadrupole_coupling_size_MHz": 15.8, "highest_NQR_line_MHz": 8.42}}}, "structure": {"cell": {"a": 3.892, "b": 16.383, "c": 13.454}, "sites": [["Ag", "4a", 0, 0.0633, 0], ["Bi", "4a", 0, 0.3775, 0.1939], ["Bi", "4a", 0, 0.3945, 0.7905], ["Sc", "4a", 0, 0.2858, 0.4385], ["S", "4a", 0, 0.0089, 0.6615], ["S", "4a", 0, 0.126, 0.4204], ["S", "4a", 0, 0.2152, 0.058], ["S", "4a", 0, 0.2287, 0.795], ["S", "4a", 0, 0.4371, 0.3769]], "relaxed_in": "r²SCAN", "starting_structure": "a calculated one from the Alexandria database"}, "ground_state": {"method": "r²SCAN", "program": "dft", "energy_above_hull_meV_per_atom": 68, "magnetic_order": "none"}, "notes_on_the_results": {"notes": ["By Löwdin's projections, Bi1's p orbital along the axis of Vzz holds 0.76 electrons, and the two across it 0.70 each on average; Bi2's p orbital along the axis of Vzz holds 0.68 electrons, and the two across it 0.74 each on average. These counts move charge from anions to cations, so they compare only between sites with like neighbours, and to about 0.03 electron. In our tests an imbalance of under 0.2 electron followed the gradient poorly.", "Where the asymmetry is near 1, Vzz's sign and axis say little."]}, "run_times": {"this_property": ["r²SCAN single point with electric field gradients (18 atoms, 120 k-points, 800 eV cutoff): 2.8 min on 4 vCPUs (AMD EPYC).", "r²SCAN single point (18 atoms, 120 k-points): 43 s on 4 vCPUs (AMD EPYC).", "Together these used 14 vCPU-minutes."]}}